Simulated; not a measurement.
{"formula": "LaMg2VN4", "space_group": "Pmn2_1", "property": "phonon spectrum", "method": {"name": "harmonic phonons by finite displacements in r²SCAN", "program": "The DFT code for the forces and phonopy 4.13 for the interpolation, with our own scripts for the force constants and sums", "known_error": "In our tests of r²SCAN on insulators without moments, the highest optical frequency at Γ, without any longitudinal shift, was typically 1.3% from the measured one (91 crystals) and the entropy at 298 K 1.2% (62), with nine in ten within about 6 and 4%, but one soft polar mode was 30% too low."}, "notes": ["The force constants are from frozen waves at 8 distinct wavevectors, on a superlattice that is at least 10 Å across.", "The LO–TO splitting is from Born charges and ε∞ found by perturbation theory with r²SCAN.", "The optical frequencies at Γ are without the shift of the longitudinal modes.", "The sums over the modes are given whether or not the crystal survives to each temperature, and leave out anharmonicity and thermal expansion.", "An instability between the calculated wavevectors could be missed, as could a weak one to a uniform strain.", "The Debye temperature is that of a Debye spectrum with the same mean frequency, and can lie far from the usual one, which rests on the sound waves.", "The dispersion's lines are in the reciprocal axes of the conventional cell, and run from Γ up to the wave that doubles the primitive cell. A point with * is interpolated, which is least sure for the lowest branches, and can make a real mode imaginary. At ζ = 0 the longitudinal modes have their shift for that direction.", "Wavevectors q are in the reciprocal axes of the conventional cell.", "The remaining notes are on the crystal's structure and ground state.", "The gap in r²SCAN is typically 20 to 30% too narrow, by our tests."], "structure": {"cell": {"a": 7.1, "b": 5.826, "c": 5.427}, "sites": [["La", "2a", 0, 0.1499, 0], ["Mg", "4b", 0.2454, 0.3397, 0.485], ["V", "2a", 0, 0.8051, 0.4786], ["N", "2a", 0, 0.1201, 0.5212], ["N", "2a", 0, 0.7665, 0.1488], ["N", "4b", 0.2074, 0.6729, 0.6067]], "relaxed_in": "r²SCAN", "starting_structure": "a calculated one from the Alexandria database"}, "values": {"has_imaginary_modes": false, "highest_frequency_cm-1": 849, "optical_frequencies_at_gamma_cm-1": [77, 99, 106, 157, 162, 165, 175, 221, 226, 244, 257, 269, 273, 295, 308, 311, 323, 327, 329, 334, 366, 371, 376, 386, 392, 413, 431, 434, 449, 489, 495, 505, 522, 526, 526, 534, 535, 638, 672, 676, 683, 730, 738, 820, 836], "highest_longitudinal_frequency_at_gamma_cm-1": 849, "frequencies_at_zone_boundary_cm-1": {"q = (0, 1/2, 0)": [28, 72, 72, 76, 86, 109, 168, 169, 182, 183, 201, 218, 234, 240, 267, 275, 291, 307, 308, 310, 322, 339, 348, 362, 364, 373, 389, 391, 413, 431, 435, 446, 490, 509, 514, 516, 525, 525, 527, 570, 670, 681, 692, 706, 734, 766, 832, 832], "q = (1/2, 1/2, 0)": [55, 55, 88, 88, 112, 112, 164, 164, 199, 199, 222, 222, 250, 250, 267, 267, 286, 286, 304, 304, 331, 331, 351, 351, 370, 370, 410, 410, 425, 425, 453, 453, 470, 470, 509, 509, 527, 527, 545, 545, 662, 662, 694, 694, 782, 782, 831, 831], "q = (0, 0, 1/2)": [59, 59, 75, 75, 100, 100, 176, 176, 184, 184, 207, 207, 228, 228, 261, 261, 275, 275, 309, 309, 335, 335, 350, 350, 391, 391, 397, 397, 431, 431, 452, 452, 493, 493, 516, 516, 540, 540, 543, 543, 649, 649, 712, 712, 776, 776, 831, 831], "q = (0, 1/2, 1/2)": [61, 61, 88, 88, 108, 108, 180, 180, 188, 188, 209, 209, 236, 236, 241, 241, 272, 272, 318, 318, 332, 332, 343, 343, 370, 370, 390, 390, 431, 431, 440, 440, 497, 497, 510, 510, 543, 543, 562, 562, 678, 678, 713, 713, 761, 761, 833, 833], "q = (1/2, 1/2, 1/2)": [74, 74, 100, 100, 110, 110, 166, 166, 203, 203, 221, 221, 230, 230, 245, 245, 291, 291, 299, 299, 332, 332, 351, 351, 369, 369, 401, 401, 430, 430, 457, 457, 485, 485, 512, 512, 521, 521, 534, 534, 684, 684, 741, 741, 755, 755, 833, 833], "q = (1/2, 0, 0)": [75, 75, 78, 78, 129, 129, 154, 154, 179, 179, 217, 217, 244, 244, 285, 285, 298, 298, 304, 304, 337, 337, 359, 359, 382, 382, 404, 404, 417, 417, 458, 458, 490, 490, 503, 503, 530, 530, 533, 533, 652, 652, 686, 686, 800, 800, 838, 838], "q = (1/2, 0, 1/2)": [77, 77, 92, 92, 118, 118, 166, 166, 174, 174, 205, 205, 258, 258, 266, 266, 285, 285, 297, 297, 331, 331, 349, 349, 381, 381, 411, 411, 432, 432, 465, 465, 476, 476, 515, 515, 519, 519, 558, 558, 645, 645, 710, 710, 789, 789, 832, 832]}, "dispersion_cm-1": {"(ζ, 0, 0)": {"ζ = 0": [0, 0, 0, 77, 99, 106, 157, 162, 173, 175, 221, 226, 244, 257, 269, 273, 295, 308, 320, 327, 329, 334, 366, 371, 375, 376, 386, 392, 413, 431, 438, 449, 493, 495, 505, 522, 526, 534, 534, 535, 638, 672, 676, 730, 738, 820, 836, 842], "ζ = 1/4*": [41, 43, 71, 92, 102, 113, 156, 163, 173, 190, 207, 211, 246, 267, 273, 283, 284, 306, 309, 321, 329, 338, 362, 366, 380, 381, 391, 399, 414, 425, 443, 453, 493, 496, 500, 517, 529, 530, 532, 536, 641, 668, 675, 704, 770, 816, 836, 840], "ζ = 1/2": [75, 75, 78, 78, 129, 129, 154, 154, 179, 179, 217, 217, 244, 244, 285, 285, 298, 298, 304, 304, 337, 337, 359, 359, 382, 382, 404, 404, 417, 417, 458, 458, 490, 490, 503, 503, 530, 530, 533, 533, 652, 652, 686, 686, 800, 800, 838, 838]}, "(0, ζ, 0)": {"ζ = 0": [0, 0, 0, 77, 99, 106, 157, 162, 165, 184, 221, 227, 244, 257, 269, 284, 295, 308, 311, 323, 329, 329, 334, 366, 376, 386, 392, 396, 413, 431, 434, 450, 489, 495, 505, 526, 526, 533, 535, 576, 638, 672, 683, 719, 738, 768, 820, 849], "ζ = 1/4*": [41, 42, 71, 74, 95, 109, 154, 159, 177, 177, 217, 224, 226, 247, 275, 279, 302, 307, 312, 317, 322, 333, 347, 365, 369, 375, 392, 392, 412, 431, 435, 449, 489, 500, 513, 523, 526, 528, 530, 570, 657, 675, 687, 713, 736, 766, 824, 843], "ζ = 1/2": [28, 72, 72, 76, 86, 109, 168, 169, 182, 183, 201, 218, 234, 240, 267, 275, 291, 307, 308, 310, 322, 339, 348, 362, 364, 373, 389, 391, 413, 431, 435, 446, 490, 509, 514, 516, 525, 525, 527, 570, 670, 681, 692, 706, 734, 766, 832, 832]}, "(0, 0, ζ)": {"ζ = 0": [0, 0, 0, 77, 99, 106, 162, 165, 175, 182, 222, 226, 244, 257, 269, 273, 295, 308, 311, 323, 327, 330, 366, 371, 372, 386, 387, 392, 413, 434, 438, 449, 489, 505, 508, 522, 526, 526, 534, 537, 638, 676, 683, 730, 738, 804, 820, 836], "ζ = 1/4*": [44, 52, 64, 89, 97, 102, 166, 167, 168, 169, 216, 217, 238, 247, 274, 276, 280, 286, 309, 313, 330, 334, 356, 366, 377, 390, 396, 397, 419, 435, 444, 452, 490, 500, 514, 518, 532, 534, 534, 541, 638, 668, 692, 731, 747, 796, 825, 834], "ζ = 1/2": [59, 59, 75, 75, 100, 100, 176, 176, 184, 184, 207, 207, 228, 228, 261, 261, 275, 275, 309, 309, 335, 335, 350, 350, 391, 391, 397, 397, 431, 431, 452, 452, 493, 493, 516, 516, 540, 540, 543, 543, 649, 649, 712, 712, 776, 776, 831, 831]}}, "density_of_states": {"bin_width_cm-1": 50, "percent_of_modes": [1, 8, 3, 8, 9, 8, 10, 9, 8, 6, 12, 1, 1, 4, 4, 3, 4]}, "mean_frequency_cm-1": 388, "mean_frequency_by_element_cm-1": {"La": 123, "Mg": 313, "V": 385, "N": 492}, "debye_temperature_of_the_mean_frequency_K": 744, "widest_gap_cm-1": 62, "branch_groups": [{"branches": 6, "range_cm-1": [0, 130], "kinetic_energy_percent": {"La": 78}}, {"branches": 34, "range_cm-1": [153, 576], "kinetic_energy_percent": {"N": 50, "Mg": 34, "V": 12}}, {"branches": 8, "range_cm-1": [638, 849], "kinetic_energy_percent": {"N": 80, "V": 19}}], "zero_point_energy_meV_per_atom": 72.1, "vibrational_free_energy_meV_per_atom": {"50 K": 72, "100 K": 70, "200 K": 62, "298 K": 47, "600 K": -34, "1000 K": -196}, "vibrational_entropy_J_per_K_mol_atoms": {"50 K": 1.3, "100 K": 4.3, "200 K": 11.5, "298 K": 18.0, "600 K": 32.6, "1000 K": 44.7}, "isochoric_heat_capacity_J_per_K_mol_atoms": {"50 K": 2.5, "100 K": 6.7, "200 K": 14.1, "298 K": 18.4, "600 K": 22.8, "1000 K": 24.1}, "isochoric_specific_heat_at_298_K_J_per_g_K": 0.499, "mean_on_site_force_constant_N_per_m": {"La": 183, "Mg": 157, "V": 585, "N": 231}, "rms_displacement_along_one_axis_at_298_K_Å": {"La": 0.089, "Mg": 0.085, "V": 0.066, "N": 0.088}, "rms_displacement_along_one_axis_at_0_K_Å": {"La": 0.036, "Mg": 0.052, "V": 0.036, "N": 0.057}, "rms_displacement_by_axis_at_298_K_Å": {"La": {"a": 0.083, "b": 0.096, "c": 0.086}, "Mg": {"a": 0.084, "b": 0.082, "c": 0.088}, "V": {"a": 0.062, "b": 0.068, "c": 0.068}, "N": {"a": 0.085, "b": 0.088, "c": 0.09}}}, "ground_state": {"method": "r²SCAN", "program": "dft", "energy_above_hull_meV_per_atom": 0, "magnetic_order": "none"}, "notes_on_the_results": {"notes": ["The zone's boundary is listed only where a wave doubles the cell. The softest mode there has 67% of its kinetic energy on La, 17% on N and 13% on Mg, and moves the atoms mostly along a."]}, "run_times": {"this_property": ["r²SCAN single point (16 atoms, 96 k-points): 32 s on 4 vCPUs (AMD EPYC).", "r²SCAN single point, 118 runs: from 7 s (16 atoms, 96 k-points) to 31 s (32 atoms, 48 k-points) on 16 vCPUs (AMD EPYC), summing to 42 min.", "r²SCAN DFPT permittivity and Born charges with their ground state (16 atoms, 72 k-points, further k-points of its own for the field's response): 22 s on 16 vCPUs (AMD EPYC).", "phonopy, phonon spectrum and thermal properties from given force constants (16 atoms): 4 s on 4 vCPUs (AMD EPYC).", "phonopy, phonon density of states from given force constants (16 atoms): 2 s on 4 vCPUs (AMD EPYC).", "phonopy, phonon dispersion from given force constants (16 atoms): 2 s on 4 vCPUs (AMD EPYC).", "Together these used 11 vCPU-hours."]}}